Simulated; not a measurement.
{"formula": "Sc2ZrIn3", "space_group": "P4/mmm", "property": "altermagnetism and spin splitting", "method": {"name": "r²SCAN", "program": "dft", "known_error": "Its classing of a given order agreed with a second analysis for all 137 antiferromagnets in our tests, so it is as sure as the calculated order and structure."}, "notes": ["The remaining notes are on the crystal's structure and ground state.", "r²SCAN can give a metal moments that are too large, or that the real one lacks, and can choose the wrong order."], "caution": "The crystal's structure or ground state is in some doubt; see the notes after the results.", "structure": {"cell": {"a": 3.164, "c": 13.251}, "sites": [["Sc", "2g", 0, 0, 0.332], ["Zr", "1a", 0, 0, 0], ["In", "1d", 0.5, 0.5, 0.5], ["In", "2h", 0.5, 0.5, 0.1669]], "relaxed_in": "r²SCAN", "starting_structure": "a calculated one from the Alexandria database"}, "values": {"is_altermagnet": false, "largest_spin_moment_within_a_sphere_μB": 0.41}, "ground_state": {"method": "r²SCAN", "program": "dft", "energy_above_hull_meV_per_atom": 1, "magnetic_order": "antiferromagnetic", "kind_of_order_is_decided_in_this_method": false}, "notes_on_the_results": {"notes": ["In the calculated order, spins are parallel out to 3.16 Å, and opposed in all of the Sc–Sc pairs at 4.45 Å and in none at 4.47 Å. The real crystal's pattern can be another.", "It isn't an altermagnet, since an inversion takes one spin's atoms to the other's, which makes the two spins' bands the same at every k-point. None of the orders that were searched is one.", "The remaining notes are on the crystal's structure and ground state.", "The magnetic order is undecided, since the lowest states are too close to rank with confidence."]}}